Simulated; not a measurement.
{"formula": "VNi5Pd2", "space_group": "Pbam", "property": "relaxed structure and formation energy", "method": {"name": "r²SCAN", "program": "dft", "known_error": "On magnetic metals in our tests, it missed measured formation enthalpies by 0.08 eV per atom and volumes by 2% on average. Its competing phases and elements may have used any of our builds. Put on one zero, their energies agreed within 0.13 meV per atom in nine of ten, but about one magnetic run in fifty ended in another state."}, "notes": ["A learned potential took the relaxation's first steps, and DFT finished it. No distortion of lower symmetry was looked for, except any that an order of spins or orbitals brings, so the crystal may be unstable against one.", "The hull is built from a list of measured and predicted phases of these elements, in the same method. Most of those were relaxed by a learned potential and then loosely by DFT, which in a few left the potential's cell as it was.", "In our tests the cohesive energies of 22 transition metals missed by 0.4 eV per atom on average, and a compound carries its elements' errors in proportion.", "The states at the Fermi level are averaged over about 0.1 eV.", "A label such as Ni1 counts that element's sites, in the structure's order.", "The formation energy is relative to bcc V, ferromagnetic fcc Ni and fcc Pd (ferromagnetic in r²SCAN, unlike the real metal; the moments lower that metal by about 10 meV per Pd atom).", "Our list of phases has no other structure of this formula, so none was compared.", "r²SCAN can give a metal moments that are too large, or that the real one lacks, and can choose the wrong order."], "values": {"formation_energy_eV_per_atom": -0.053, "energy_above_hull_meV_per_atom": 81, "cohesive_energy_eV_per_atom": 4.57, "band_gap_eV": 0.0, "states_at_fermi_level_per_eV_per_atom": 1.21, "unenhanced_sommerfeld_coefficient_mJ_per_K2_per_mol_of_atoms": 2.84, "density_g_per_cm3": 9.72, "volume_Å3_per_atom": 11.9, "magnetic_order": "ferrimagnetic", "kind_of_order_is_decided_in_this_method": true, "net_moment_μB_per_formula_unit": 1.77, "dimensions_of_bonding": 3, "is_polar": false, "nearest_neighbours_Å": {"V–Ni": 2.51, "Ni–Ni": 2.53, "Ni–Pd": 2.55}, "neighbours": {"V": "8 Ni (2 at 2.51, 4 at 2.55 and 2 at 2.57 Å) and 4 Pd at 2.58 Å [cuboctahedron]", "Ni1": "4 Pd at 2.55 Å, 6 Ni (4 at 2.56 and 2 at 2.62 Å) and 2 V at 2.57 Å [cuboctahedron]", "Ni2": "1 V at 2.51 Å, 7 Ni at 2.53 to 2.62 Å and 4 Pd (2 at 2.55 and 2 at 2.57 Å) [cuboctahedron]", "Ni3": "6 Ni (2 at 2.53, 2 at 2.56 and 2 at 2.60 Å), 2 V at 2.55 Å and 4 Pd at 2.55 to 2.58 Å [cuboctahedron]", "Pd": "10 Ni at 2.55 to 2.58 Å and 2 V at 2.58 Å [cuboctahedron]"}, "shortest_distances_of_other_pairs_Å": {"Pd–Pd": 3.6, "V–V": 3.62}, "lowest_mixture_of_other_formulas": [{"formula": "Ni", "share_of_atoms": 0.4}, {"formula": "VNi3", "space_group": "I4/mmm", "share_of_atoms": 0.3, "formation_energy_eV_per_atom": -0.223, "structure_is_from": "the Materials Project"}, {"formula": "VPd5", "space_group": "Cmmm", "share_of_atoms": 0.3, "formation_energy_eV_per_atom": -0.224, "structure_is_from": "Alexandria"}], "energy_above_that_mixture_meV_per_atom": 81}, "structure": {"cell": {"a": 5.13, "b": 10.263, "c": 3.616}, "sites": [["V", "2a", 0, 0, 0], ["Ni", "2c", 0, 0.5, 0], ["Ni", "4g", 0, 0.2448, 0], ["Ni", "4h", 0.2475, 0.1242, 0.5], ["Pd", "4h", 0.245, 0.3746, 0.5]], "relaxed_in": "r²SCAN", "before_relaxation": {"source": "a calculated one from the Alexandria database", "space_group": "Pbam", "cell": {"a": 5.184, "b": 10.347, "c": 3.657}, "sites": [["V", "2a", 0, 0, 0], ["Ni", "2c", 0, 0.5, 0], ["Ni", "4g", 0.0026, 0.2437, 0], ["Ni", "4h", 0.2469, 0.1235, 0.5], ["Pd", "4h", 0.2457, 0.3747, 0.5]]}}, "run_times": {"relaxation_and_ground_state": ["The learned potential PET-OMat, first guess at the structure, which DFT may not use (16 atoms): 8 s on 4 vCPUs (AMD EPYC).", "r²SCAN single point, 8 runs (spin-polarised): from 85 s to 3.0 min (both of those: 16 atoms, 240 k-points, light settings) on 16 vCPUs (Intel Xeon), summing to 16 min.", "r²SCAN relaxation (16 atoms, 210 k-points, spin-polarised, 5 steps): 27 s on 16 vCPUs (Intel Xeon).", "r²SCAN single point (16 atoms, 240 k-points, light settings): 24 s on 4 vCPUs (Intel Xeon).", "r²SCAN single point, 53 runs (spin-polarised): from 13 s to 3.7 min (both of those: 16 atoms, 240 k-points, light settings) on 16 vCPUs, summing to 48 min.", "r²SCAN single point with band energies (16 atoms, 448 k-points, bands at 228 k-points, spin-polarised): 95 s on 16 vCPUs (Intel Xeon).", "Together these used 18 vCPU-hours."]}}